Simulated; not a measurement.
{"formula": "La2ScRh4Sn3", "space_group": "P-4m2", "property": "plasma frequency and Fermi velocity", "method": {"name": "r²SCAN", "program": "The DFT code and BoltzTraP2 26.3.1", "known_error": "In our tests on 28 metals, its plasma frequencies missed the measured ones by 13% in the median and were mostly too high, most of all in the magnets Fe and FeSn, at 1.7 and 2.6 times the measured."}, "notes": ["BoltzTraP2 interpolated the bands from 243 irreducible k-points. The sums over the Fermi surface are at 300 K, without spin–orbit coupling. The plasma frequency is Drude's, unscreened. All electrons are taken to have one mean free path λ, which isn't calculated. Correlations that make electrons heavier are left out."], "values": {"plasma_frequency_eV": 3.12, "rms_fermi_velocity_1e5_m_per_s": 3.46, "resistivity_times_mean_free_path_1e-16_ohm_m2": 19.3, "lowest_plasma_frequency_eV": 2.39, "highest_plasma_frequency_eV": 3.43, "resistivity_times_mean_free_path_along_best_axis_1e-16_ohm_m2": 16.0, "resistivity_times_mean_free_path_along_worst_axis_1e-16_ohm_m2": 32.8}, "structure": {"cell": {"a": 4.396, "c": 11.256}, "sites": [["La", "2g", 0, 0.5, 0.2583], ["Sc", "1a", 0, 0, 0], ["Rh", "1c", 0.5, 0.5, 0.5], ["Rh", "1d", 0, 0, 0.5], ["Rh", "2g", 0, 0.5, 0.8607], ["Sn", "1b", 0.5, 0.5, 0], ["Sn", "2g", 0, 0.5, 0.6265]], "relaxed_in": "r²SCAN", "starting_structure": "a calculated one from the Alexandria database"}, "ground_state": {"method": "r²SCAN", "program": "dft", "energy_above_hull_meV_per_atom": 78, "magnetic_order": "none"}, "notes_on_the_results": {"notes": ["The plasma frequency is 3.43 eV in the ab plane and 2.39 along c, with a root mean square of 3.12. On their own k-mesh, these sums have 0.68 states per eV and atom at the Fermi level.", "The resistivity times λ is 16.0 × 10⁻¹⁶ Ω m² in the ab plane and 32.8 along c, with a harmonic mean of 19.3."]}, "run_times": {"this_property": ["r²SCAN single point with band energies (10 atoms, 196 k-points, bands at 45 k-points): 43 s on 4 vCPUs (Intel Xeon).", "r²SCAN single point with band energies, 4 runs (10 atoms, 196 k-points): from 12 s (bands at 105 k-points) to 40 s (bands at 320 k-points) on 16 vCPUs, summing to 92 s.", "BoltzTraP2, band interpolation and Boltzmann transport, 3 runs (10 atoms, 9 bands): from 3 s (45 irreducible k-points) to 4 s (243 irreducible k-points) on 4 vCPUs (AMD EPYC), summing to 10 s.", "Together these used 28 vCPU-minutes."]}}